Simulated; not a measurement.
{"title": "A matched pair for the selective deposition of Ru: Ru(tmm)(CO)₃, with SiMe₃(NMe₂) as the inhibitor, on Ru(0001) and on SiOCH", "precursor": "Ru(tmm)(CO)₃ [tricarbonyl(trimethylenemethane)ruthenium]", "inhibitor": "SiMe₃(NMe₂) [(dimethylamino)trimethylsilane]", "co-reactant": "H₂ [hydrogen]", "series": ["Selective deposition: each precursor, after SiMe₃(NMe₂) [(dimethylamino)trimethylsilane], on two surfaces. The first is bare Ru(0001), and the second is methylated amorphous SiO₂ (a model of SiOCH), with 2.8 Si–CH₃ and 1.4 OH per nm²", "Selective deposition: Ru(tmm)(CO)₃ [tricarbonyl(trimethylenemethane)ruthenium], after each inhibitor, on two surfaces. The first is bare Ru(0001), and the second is methylated amorphous SiO₂ (a model of SiOCH), with 2.8 Si–CH₃ and 1.4 OH per nm²", "Selective deposition: Ru(tmm)(CO)₃ [tricarbonyl(trimethylenemethane)ruthenium], after SiMe₃(NMe₂) [(dimethylamino)trimethylsilane], on two surfaces. The first is bare Ru(0001), and the second is each member in turn"], "method": "Plane-wave PAW DFT, on periodic slabs. Learned potentials quenched any glass and proposed the poses and paths, and r²SCAN+rVV10 refined the lowest, so it gives the structures, bond lengths and charges. The other functionals' energies are single points on those structures, with hybrids only where the slab has a gap. A lower pose or path may exist, and only a few sorts of first reaction were searched. On a layer those were up to three sorts at what is left of the surface, and one attack on the inhibitor.", "known_errors": "Such calculations failed our test of whether they predict a measured selectivity. A kinetic rule, which we fixed beforehand, turned their energies into a call of growth on one surface, on the other, or with no selectivity. It was right for 22 of 50 published cases (44%), where always saying “no selectivity” is right for 25. Of the 25 selective cases it got 6 and had 3 backwards, and it called 9 of the other 25 selective. Where all the functionals agreed it was right for 19 of 38. On 24 further cases it got 11, as does that same guess. This tests the slabs, the energies and that rule together, and says nothing of any one energy's accuracy. The simpler comparisons of rates that are given here weren't tested themselves, and neither they nor the methods' agreement should be read as a forecast of whether or where a film grows. Each surface is one small, ideal patch, which is taken to stay as it is. A rate is that of the most reactive site that was found, however scarce, so a face with few such sites can seem as reactive as one with many. Steps, grain boundaries, dirt, later reactions, the precursor's decomposition in the gas and the growth of nuclei are left out, so a ratio of first steps' rates isn't a film's selectivity. This method's transition states missed our check against measurements: r²SCAN+rVV10 put 18 of 19, mostly of small molecules on silicon and metals, lower against the gas than experiments do, and was off by 0.38 eV on average (76% of their mean size, or 3.7 decades in a rate at 250 °C), and rev-vdW-DF2 by 0.30 eV (59%). A second check judged r²SCAN+rVV10's mean errors by pass marks that we fixed beforehand. Its measurements are mostly of small molecules, and its desorptions mostly of weakly bound ones, near 200 K. The 55 free-energy barriers to desorption from metals were 22% off, mostly too high, which passes, but is no better than guessing one value for all (rev-vdW-DF2 was 30% off, mostly too low, and misses). Without Au and Ag r²SCAN+rVV10's error is 32%, which would miss. The 31 on bare oxides and graphite were 18% off, which passes (rev-vdW-DF2 was 29% off, and misses). The 20 prefactors of desorption were 1.5 decades off, mostly too high, which only just passes, but is no better than guessing one value for all. The 16 free-energy barriers to a first reaction on metals were 26% off, mostly too low, which misses (rev-vdW-DF2 was 26% off, mostly too low, and misses). The 14 free-energy barriers to a layer's decomposition on metals were 51% off, mostly too high, which misses, and is no better than guessing one value for all (rev-vdW-DF2 was 50% off, and misses). The worst was four times too high, in a perfect layer that left its fragments no free site, and 3 more layers gave no value. The 10 chances that a precursor reacts at a collision were 4.2 decades off, too high in 8, which misses, and is no better than guessing one value for all (rev-vdW-DF2 was 4.0 decades off, too high in 8, and misses). About half of those references are our estimates from the dose that saturates a face, whereas the calculation is for its best site. The 12 chances that H₂ or CH₄ reacts at a collision with a metal were 1.6 decades off, too high in 12, which passes (rev-vdW-DF2 was 1.0 decades off, too high in 10, and passes). The 43 full layers' densities were 27% off, which misses. On metals the outcome was right for 42 of 43 molecules that react on heating, and 18 of 27 that leave whole, which misses. Another 5 of its slowest cases hadn't ended. No rate was checked for a precursor of Mo, Ru or Hf, on a native oxide, or for any precursor on a layer. The SiOCH slab may not be in its lowest form. ", "definitions": "Energies are electronic ones, in eV, with no zero-point term. A binding energy, a top and a reaction energy count from the surface and the molecule apart, and are negative where they lie lower. A reaction's top is its highest saddle, or what stands in for one, and its products may lie higher still. Its barrier is that top above the whole molecule's bound state, as it's given. No barrier was searched between that state and the gas or a path's start, so the desorption barrier is taken as the binding's size. A reaction's values are those of the site where its path was followed, and its product may lie lower at another. A table of the fastest reaction's rates takes each method's own fastest at each temperature. But on a layer each reaction's way in from the gas was followed too, and gives the top where it's the harder step. A layer's loss counts from the intact layer, with any co-reactant apart. It's that of one of the better-held molecules, so a weaker one may go sooner, and the last ones later. A method that has no value for it is given r²SCAN+rVV10's in the fates. Those and the uptakes are a freshly dosed layer's, before any co-reactant. A star marks what is bound to the surface, and ·H a molecule or ligand that has taken up a hydrogen.", "rates": {"about": "Rates are by transition-state theory, from each named method's energies on r²SCAN+rVV10's structures, with a value for each temperature. The spread is the range of the methods' logarithms. rev-vdW-DF2 and optB88-vdW are close kin, so their agreement shows little. Gases are ideal, with their translation, rigid rotation, symmetry number and spin. Calculated vibrations are r²SCAN+rVV10's harmonic ones, of the whole molecule and of the surface's light atoms that it engages. A small imaginary one counts as real, and any under 50 cm⁻¹ is raised to that. Estimated vibrations come from a rule of ours, which turns a gas's rigid motions into soft vibrations and is fitted to calculated ones, so their prefactors are only typical ones. On 919 calculated states, most of them outside that fit, it misses the free energy's thermal part by 12% on average (about 13-fold in a rate at 280 °C), and by far more with bulky ligands, so it's shifted to match a like calculated state where there is one. For a bulky precursor that is bonded or reacting on an insulator's layer, that shift instead comes from fits of ours to how tightly its structure is held, made on about 4,000 calculated states. With each face left out in turn, they miss those states' thermal part by 5% on average (about threefold in a rate at 250 °C). They're less sure in the most crowded states, and at a top that is no saddle. On a conductor's layer the same fits are used, and are less sure, since they were made on insulators. They're corrected there by half of their mean miss on the clean face, for that precursor or else for others. Every site is taken to cover 0.2 nm², to match the calculated one, to ignore its neighbours and to trap each molecule that strikes it while it's empty. Desorption follows from that by detailed balance. “At once” marks a constant over kT/h, about 10¹³ s⁻¹, where this theory fails and no spread is given. A reaction's rate is how fast an unreacted site is converted for good, if that were its only reaction. A product can fall back until its by-product leaves, or until a further step uses it up, which is assumed to take a second. Only the time that a site spends unreacted is counted, unless a reaction's note says otherwise, so a rate can exceed that step's. A layer's group that leaves as a molecule counts as lost only once it's in the gas. An H atom that splits off an arriving molecule on a metal is assumed not to return. The rate includes the wait for a molecule, so it can't exceed the collisions, and methods that all reach that limit may still differ on the barrier. Tunnelling, other conformers and a weakly bound molecule's free gliding are left out, so the spread isn't the whole error. These are single steps on an ideal face, and not rates of growth.", "celsius": [150, 250, 350], "pressures_Pa": {"precursor": 10, "inhibitor": 100, "co-reactant": 100}}, "surfaces": {"Ru(0001)": {"is": "bare Ru(0001)", "work_function_eV": {"r²SCAN+rVV10": 5.15}}, "SiOCH": {"is": "methylated amorphous SiO₂ (a model of SiOCH), with 2.8 Si–CH₃ and 1.4 OH per nm²", "note": "This is one patch of 1.5 nm² of one glass, whose sites differ from each other and from other patches'. It has strained small rings, and hollows about 5 Å deep. Its methyls are all on top, where a real low-k film also has them inside, and often pores.", "slab's_band_edges_from_the_vacuum_eV": {"r²SCAN+rVV10": {"highest_filled": -7.73, "lowest_empty": -1.43}, "HSE06-D3(BJ)": {"highest_filled": -8.57, "lowest_empty": -1.24}}}}, "precursor_on_the_clean_surfaces": {"Ru(0001)": {"doubts": ["Some of these results are doubtful; see the notes after them."], "whole_molecule": {"held_by": "10 bonds between its C and the face's Ru, 3 bonds between its Ru and the face's Ru and 1 bond between its O and the face's Ru", "shortest_distances_Å": {"its C to the face's Ru": 2.0, "its Ru to the face's Ru": 2.66, "its O to the face's Ru": 2.19}, "its_most_stretched_bond": "Ru–C, by 61%", "bader_charge_of_the_bound_molecule_e": -1.39, "binding_energy_eV": {"r²SCAN+rVV10": -4.17, "rev-vdW-DF2": -3.54, "optB88-vdW": -3.2, "spread": "0.97 eV (23%)"}, "vibrations": "calculated", "desorption": {"log10_prefactor_per_second_at_250_C": 18.9, "log10_rate_constant_per_second": {"r²SCAN+rVV10": [-32.3, -22.5, -15.8], "rev-vdW-DF2": [-24.7, -16.3, -10.7], "optB88-vdW": [-20.7, -13.1, -8.0], "spread": [11.6, 9.4, 7.8]}}}, "fastest_reaction_by_r²SCAN+rVV10_at_250_C": {"equation": "Ru(tmm)(CO)₃ → C₇H₅O₃Ru* + H*, by C–H scission", "doubts": ["Its top is the highest structure on the lowest way through all that DFT's search calculated, and may be no true saddle.", "Some of these results are doubtful; see the notes after them."], "sort": "scission of one of its C–H bonds", "lengths_at_its_top_Å": {"C–H, parting": 1.57}, "bader_charge_of_the_gas's_atoms_at_its_end_e": -1.74, "reaction_energy_eV": {"r²SCAN+rVV10": -4.55, "rev-vdW-DF2": -3.88, "optB88-vdW": -3.49, "spread": "1.06 eV (23%)"}, "vibrations": "calculated", "log10_prefactor_per_second_at_250_C": 13.1, "notes_on_the_results": {"doubts": ["An approximate top stands in for its transition state, so its rate is rough."]}}, "other_reactions": [{"equation": "Ru(tmm)(CO)₃ → Ru(tmm)(CO)₂* + CO*", "doubts": ["Some of these results are doubtful; see the notes after them."], "r²SCAN+rVV10": {"reaction_energy_eV": -4.26}, "notes_on_the_results": {"doubts": ["At 250 °C its product mostly falls back.", "Its top has no imaginary vibration among the atoms that were moved, so it's very flat, or needs more of the face to move.", "Its reaction energy is that of a lower form of the product, to which no way was calculated."]}}], "notes_on_the_results": {"doubts": ["The bound molecule has a bond far longer than in the gas (Ru–C, by 61%), so it's only loosely called whole. Its binding, and the barriers that count from it, are those of a molecule that has already opened or partly come apart."]}}, "SiOCH": {"cell": "1.45 nm², 109 atoms before the gas, 1×1 k-points and 540 eV", "whole_molecule": {"held_by": "1 hydrogen bond between its O and the face's H", "shortest_distances_Å": {"its O to the face's H": 2.1}, "bader_charge_of_the_bound_molecule_e": 0.0, "binding_energy_eV": {"r²SCAN+rVV10": -0.62, "rev-vdW-DF2": -0.55, "optB88-vdW": -0.78, "HSE06-D3(BJ)": -0.7, "ωB97M-V": -0.64, "spread": "0.23 eV (37%)"}, "vibrations": "calculated", "desorption": {"log10_prefactor_per_second_at_250_C": 17.4, "log10_rate_constant_per_second": {"r²SCAN+rVV10": [11.4, 12.6, "at once"], "rev-vdW-DF2": [12.3, "at once", "at once"], "optB88-vdW": [9.5, 11.0, 12.0], "HSE06-D3(BJ)": [10.5, 11.8, 12.7], "ωB97M-V": [11.2, 12.4, "at once"], "spread": [2.8, null, null]}}}, "fastest_reaction_by_r²SCAN+rVV10_at_250_C": {"equation": "O–H* + Ru(tmm)(CO)₃ → O–Ru(CO)₃(tmm·H)*", "doubts": ["Some of these results are doubtful; see the notes after them."], "sort": "addition of the face's O–H to its tmm ligand and its Ru", "lengths_at_its_top_Å": {"O–H, parting": 0.99, "H–C, forming": 1.87, "Ru–O, forming": 2.7}, "bader_charge_of_the_gas's_atoms_at_its_end_e": 0.73, "reaction_energy_eV": {"r²SCAN+rVV10": -0.94, "rev-vdW-DF2": -0.77, "optB88-vdW": -1.09, "HSE06-D3(BJ)": -0.95, "ωB97M-V": -1.05, "spread": "0.32 eV (34%)"}, "vibrations": "calculated", "log10_prefactor_per_second_at_250_C": 13.0, "notes_on_the_results": {"doubts": ["By r²SCAN+rVV10 at 250 °C its product mostly falls back, so its rate rests on the assumed further step, and would be higher if that is quicker.", "Its saddle is very loose, or another motion's.", "Its reaction energy is that of a lower form of the product, to which no way was calculated."]}}, "other_reactions": [{"equation": "Ru(tmm)(CO)₃ → Ru(tmm)(CO)₂* + CO", "r²SCAN+rVV10": {"reaction_energy_with_the_by_product_in_the_gas_eV": 1.17}}]}}, "inhibitor_on_the_clean_surfaces": {"Ru(0001)": {"whole_molecule": {"held_by": "1 bond between its N and the face's Ru", "shortest_distances_Å": {"its N to the face's Ru": 2.35}, "its_most_stretched_bond": "Si–N, by 5%", "bader_charge_of_the_bound_molecule_e": 0.03, "binding_energy_eV": {"r²SCAN+rVV10": -1.45, "rev-vdW-DF2": -1.1, "optB88-vdW": -1.15, "spread": "0.35 eV (24%)"}, "vibrations": "calculated", "desorption": {"log10_prefactor_per_second_at_250_C": 18.7, "log10_rate_constant_per_second": {"r²SCAN+rVV10": [1.7, 5.0, 7.2], "rev-vdW-DF2": [5.9, 8.4, 10.0], "optB88-vdW": [5.3, 7.9, 9.6], "spread": [4.2, 3.4, 2.8]}}}, "fastest_reaction_by_r²SCAN+rVV10_at_250_C": {"equation": "SiMe₃(NMe₂) → C₅H₁₄NSi* + H*, by C–H scission", "doubts": ["Some of these results are doubtful; see the notes after them."], "sort": "scission of one of its C–H bonds", "lengths_at_its_top_Å": {"C–H, parting": 1.45}, "bader_charge_of_the_gas's_atoms_at_its_end_e": -0.6, "reaction_energy_eV": {"r²SCAN+rVV10": -2.25, "rev-vdW-DF2": -1.81, "optB88-vdW": -1.68, "spread": "0.57 eV (25%)"}, "vibrations": "calculated", "log10_prefactor_per_second_at_250_C": 12.0, "notes_on_the_results": {"doubts": ["Its reaction energy is that of a lower form of the product, to which no way was calculated."]}}, "other_reactions": [{"equation": "SiMe₃(NMe₂) → SiMe₃* + NMe₂*", "doubts": ["Some of these results are doubtful; see the notes after them."], "r²SCAN+rVV10": {"reaction_energy_eV": -2.14}, "notes_on_the_results": {"doubts": ["No path was found.", "On its path the molecule comes near its periodic image, so the values include that contact.", "Its reaction energy is that of a lower form of the product, to which no way was calculated."]}}]}, "SiOCH": {"cell": "1.45 nm², 109 atoms before the gas, 1×1 k-points and 540 eV", "whole_molecule": {"held_by": "1 hydrogen bond between its N and the face's H", "shortest_distances_Å": {"its N to the face's H": 1.68}, "bader_charge_of_the_bound_molecule_e": 0.08, "binding_energy_eV": {"r²SCAN+rVV10": -0.84, "rev-vdW-DF2": -0.79, "optB88-vdW": -0.98, "HSE06-D3(BJ)": -0.88, "ωB97M-V": -0.82, "spread": "0.19 eV (23%)"}, "vibrations": "calculated", "desorption": {"log10_prefactor_per_second_at_250_C": 18.2, "log10_rate_constant_per_second": {"r²SCAN+rVV10": [9.3, 11.0, 12.2], "rev-vdW-DF2": [9.9, 11.5, 12.6], "optB88-vdW": [7.6, 9.7, 11.0], "HSE06-D3(BJ)": [8.8, 10.6, 11.8], "ωB97M-V": [9.5, 11.2, 12.3], "spread": [2.3, 1.8, 1.6]}}}, "fastest_reaction_by_r²SCAN+rVV10_at_250_C": {"equation": "O–H* + SiMe₃(NMe₂) → O–SiMe₃* + HNMe₂", "sort": "exchange of its NMe₂ with the face's O–H", "lengths_at_its_top_Å": {"O–H, parting": 1.65, "H–N, forming": 1.05, "Si–O, forming": 2.31}, "reaction_energy_with_the_by_product_in_the_gas_eV": {"r²SCAN+rVV10": -1.0, "rev-vdW-DF2": -0.93, "optB88-vdW": -1.06, "HSE06-D3(BJ)": -1.07, "ωB97M-V": -1.02, "spread": "0.14 eV (14%)"}, "desorption_barrier_of_the_by_product_eV": {"r²SCAN+rVV10": 0.41, "rev-vdW-DF2": 0.4, "optB88-vdW": 0.57, "HSE06-D3(BJ)": 0.46, "ωB97M-V": 0.45, "spread": "0.17 eV (41%)"}, "vibrations": "calculated", "log10_prefactor_per_second_at_250_C": 11.9}}}, "inhibitor_layers": {"Ru(0001)": {"form": "a layer of SiC₅H₁₄N from SiMe₃(NMe₂), held by C–Ru and N–Ru bonds (SiMe₃(NMe₂) → SiC₅H₁₄N* + ½ H₂)", "molecules_in_the_cell": 3, "molecules_per_nm2": 1.9, "height_Å": 5.4, "bonds_to_the_face": {"C–Ru": {"for_each_molecule": 3.0, "mean_Å": 2.33}, "N–Ru": {"for_each_molecule": 1.0, "mean_Å": 2.34}}, "share_of_the_face_hidden_from_above": 0.8, "widest_opening_from_above_Å": 1.8, "widest_opening_with_one_missing_Å": 7.6, "energy_of_adding_the_first_eV": {"r²SCAN+rVV10": -1.65, "rev-vdW-DF2": -1.35, "optB88-vdW": -1.29, "spread": "0.36 eV (22%)"}, "loss_by_heat": {"equation": "C₅H₁₄NSi* → CH₂* + C₄H₁₂NSi*", "doubts": ["Only the scission of one of each molecule's Si–C bonds was searched. Its other bonds may part far sooner.", "Some of these results are doubtful; see the notes after them."], "reaction_energy_eV": {"r²SCAN+rVV10": -0.73, "rev-vdW-DF2": -0.68, "optB88-vdW": -0.59, "spread": "0.14 eV (19%)"}, "vibrations": "calculated and estimated", "log10_rate_of_crossing_its_top_per_molecule_per_second": {"r²SCAN+rVV10": [10.1, 10.6, 11.0], "rev-vdW-DF2": [10.3, 10.8, 11.1], "optB88-vdW": [9.4, 10.1, 10.5], "spread": [0.9, 0.7, 0.6]}, "notes_on_the_results": {"doubts": ["By r²SCAN+rVV10 at 250 °C its product mostly falls back, so its rate of crossing is an upper limit on its decomposing by this path.", "Another proposed path, which might be lower, came to nothing in DFT.", "In C₅H₁₄NSi* → CH₂* + C₄H₁₂NSi* nothing was followed to the gas. Its products were reached by no joined path, and may still lie far above their lowest places. So the molecule may decompose nearly as fast as it crosses that top.", "Its reaction energy is that of a lower form of the product, to which no way was calculated."]}}, "loss_by_H₂": {"equation": "C₅H₁₄NSi* + H₂ → SiMe₃(NMe₂) + H*", "doubts": ["Some of these results are doubtful; see the notes after them."], "reaction_energy_with_the_by_product_in_the_gas_eV": {"r²SCAN+rVV10": 0.61, "rev-vdW-DF2": 0.45, "optB88-vdW": 0.54, "spread": "0.16 eV (26%)"}, "vibrations": "calculated", "log10_rate_per_molecule_per_second": {"r²SCAN+rVV10": [-1.6, 2.5, 4.5], "rev-vdW-DF2": [1.6, 3.6, 3.9], "optB88-vdW": [2.0, 3.4, 3.5], "spread": [3.6, 1.1, 1.0]}, "notes_on_the_results": {"doubts": ["This is of H₂'s binding. The face has rearranged under the bound molecule, in that 2 of its Ru–C and 1 of its Ru–H bonds parted. The binding includes that, and no barrier to it was searched for.", "This is of H₂'s binding. The bound molecule has a bond far longer than in the gas (H–H, by 31%), so it's only loosely called whole.", "The layer is crowded, in that its weakest molecule gains 0.4 eV less than a lone one in r²SCAN+rVV10. Any one molecule's loss can relieve that, so a fast loss may only thin the layer."]}}}, "SiOCH": {"form": "a layer of SiC₃H₉ from SiMe₃(NMe₂), held by Si–O bonds, in place of some of the face's H (SiMe₃(NMe₂) + H* → SiC₃H₉* + C₂H₇N)", "doubts": ["Some of these results are doubtful; see the notes after them."], "molecules_in_the_cell": 1, "molecules_per_nm2": 0.7, "height_Å": 3.1, "bonds_to_the_face": {"Si–O": {"for_each_molecule": 1.0, "mean_Å": 1.65}}, "share_of_the_face_hidden_from_above": 0.2, "widest_opening_from_above_Å": 10.4, "face's_protons_left_in_the_cell": {"O–H": 1}, "energy_of_adding_the_first_eV": {"r²SCAN+rVV10": -1.0, "rev-vdW-DF2": -0.94, "optB88-vdW": -1.09, "HSE06-D3(BJ)": -1.1, "ωB97M-V": -1.03, "spread": "0.16 eV (16%)"}, "loss_by_H₂": {"equation": "C₃H₉Si* + H₂ → C₃H₁₀Si + H*", "reaction_energy_with_the_by_product_in_the_gas_eV": {"r²SCAN+rVV10": 1.37, "rev-vdW-DF2": 1.31, "optB88-vdW": 1.5, "HSE06-D3(BJ)": 1.38, "ωB97M-V": 1.38, "spread": "0.19 eV (14%)"}, "vibrations": "calculated", "log10_rate_per_molecule_per_second": {"r²SCAN+rVV10": [-27.3, -21.4, -17.4], "rev-vdW-DF2": [-26.5, -20.7, -16.8], "optB88-vdW": [-27.1, -21.2, -17.2], "HSE06-D3(BJ)": [-27.5, -21.5, -17.5], "ωB97M-V": [-28.8, -22.6, -18.4], "spread": [2.3, 1.9, 1.6]}}, "notes_on_the_results": {"doubts": ["One more molecule can be added, and only our criterion on its energy stops the layer there."]}}}, "precursor_on_a_full_layer": {"Ru(0001)": {"note": "These take the layer as given, though r²SCAN+rVV10 doesn't show it to stay at 150 or 250 or 350 °C.", "cell": "1.57 nm², with 163 atoms in the slab and its layer, 2×2 k-points and a cutoff of 540 eV", "not_searched": ["No attack on the inhibitor was searched, since none of the usual sorts suits it and this precursor."], "whole_molecule": {"held_by": "no bond or hydrogen bond, going by distances", "shortest_distances_Å": {"its O to an inhibitor's H": 2.4}, "height_of_its_Ru_above_the_undisturbed_layer's_highest_heavy_atom_Å": 2.3, "bader_charge_of_the_bound_molecule_e": -0.02, "binding_energy_eV": {"r²SCAN+rVV10": -0.45, "rev-vdW-DF2": -0.33, "optB88-vdW": -0.55, "spread": "0.22 eV (49%)"}, "vibrations": "estimated", "desorption": {"log10_rate_constant_per_second": {"r²SCAN+rVV10": ["at once", "at once", "at once"], "rev-vdW-DF2": ["at once", "at once", "at once"], "optB88-vdW": [12.3, "at once", "at once"]}}}, "notes_on_the_results": {"doubts": ["The whole precursor binds more strongly once it has entered between the inhibitors, which is listed as a reaction."]}}, "SiOCH": {"cell": "1.45 nm², with 121 atoms in the slab and its layer, 1×1 k-points and a cutoff of 540 eV", "not_searched": ["No attack on the inhibitor was searched, since none of the usual sorts suits it and this precursor."], "whole_molecule": {"held_by": "no bond or hydrogen bond, going by distances", "shortest_distances_Å": {"its H to the face's Si": 2.92}, "height_of_its_Ru_above_the_undisturbed_layer's_highest_heavy_atom_Å": -0.1, "bader_charge_of_the_bound_molecule_e": -0.01, "binding_energy_eV": {"r²SCAN+rVV10": -0.55, "rev-vdW-DF2": -0.48, "optB88-vdW": -0.74, "HSE06-D3(BJ)": -0.62, "ωB97M-V": -0.58, "spread": "0.26 eV (47%)"}, "vibrations": "estimated", "desorption": {"log10_rate_constant_per_second": {"r²SCAN+rVV10": [12.4, "at once", "at once"], "rev-vdW-DF2": ["at once", "at once", "at once"], "optB88-vdW": [10.1, 11.5, 12.5], "HSE06-D3(BJ)": [11.5, 12.6, "at once"], "ωB97M-V": [12.0, "at once", "at once"]}}}, "fastest_reaction_by_r²SCAN+rVV10_at_250_C": {"equation": "Ru(tmm)(CO)₃ → Ru(tmm)(CO)₂* + CO", "sort": "loss of its CO to the gas", "lengths_at_its_top_Å": {"Ru–C, parting": 2.91, "Ru–O, forming": 2.83}, "reaction_energy_with_the_by_product_in_the_gas_eV": {"r²SCAN+rVV10": 1.37, "rev-vdW-DF2": 1.45, "optB88-vdW": 1.18, "HSE06-D3(BJ)": 1.31, "ωB97M-V": 0.98, "spread": "0.47 eV (34%)"}, "desorption_barrier_of_the_by_product_eV": {"r²SCAN+rVV10": 0.22, "rev-vdW-DF2": 0.19, "optB88-vdW": 0.31, "HSE06-D3(BJ)": 0.26, "ωB97M-V": 0.24, "spread": "0.12 eV (55%)"}, "vibrations": "estimated", "log10_prefactor_per_second_at_250_C": 13.3}, "other_reactions": [{"equation": "O–H* + Ru(tmm)(CO)₃ → O–Ru(CO)₃(tmm·H)*", "notes_on_the_results": {"doubts": ["At 250 °C its product mostly falls back."]}}]}}, "precursor_on_a_layer_with_one_molecule_missing": {"Ru(0001)": {"note": "These take the layer as given, though r²SCAN+rVV10 doesn't show it to stay at 150 or 250 or 350 °C.", "cell": "1.57 nm², with 142 atoms in the slab and its layer, 2×2 k-points and a cutoff of 540 eV", "not_searched": ["No further reaction was searched, since in the learned potential the precursor reacts freely with the face itself."], "whole_molecule": {"held_by": "bonding of its C to the face's Ru, bonding of its Ru to the face's Ru and bonding of its O to the face's Ru", "shortest_distances_Å": {"its Ru to the face's Ru": 2.62, "its C to the face's Ru": 1.95}, "height_of_its_Ru_above_the_undisturbed_layer's_highest_heavy_atom_Å": -2.3, "bader_charge_of_the_bound_molecule_e": -1.38, "binding_energy_eV": {"r²SCAN+rVV10": -3.9, "rev-vdW-DF2": -3.33, "optB88-vdW": -3.19, "spread": "0.71 eV (18%)"}, "vibrations": "estimated", "desorption": {"log10_prefactor_per_second_at_250_C": 19.0, "log10_rate_constant_per_second": {"r²SCAN+rVV10": [-27.3, -18.4, -12.4], "rev-vdW-DF2": [-20.4, -12.9, -7.8], "optB88-vdW": [-18.8, -11.6, -6.7], "spread": [8.5, 6.8, 5.7]}}}, "fastest_reaction_by_r²SCAN+rVV10_at_250_C": {"equation": "Ru(tmm)(CO)₃ → Ru(tmm)(CO)₂* + CO*", "doubts": ["Some of these results are doubtful; see the notes after them."], "sort": "scission of its Ru–CO bond", "reaction_energy_eV": {"r²SCAN+rVV10": -3.65, "rev-vdW-DF2": -2.98, "optB88-vdW": -2.99, "spread": "0.67 eV (18%)"}, "vibrations": "estimated", "notes_on_the_results": {"doubts": ["Its energy rises all the way to its products, with no transition state. By r²SCAN+rVV10 at 250 °C its product mostly falls back, so its rate rests on the assumed further step, and would be higher if that is quicker, as when its parts move apart on the metal or one of them desorbs."]}}}, "SiOCH": "The cell holds one molecule, so this is the clean surface."}, "comparison": {"about": "These are calculated steps on ideal slabs, and no forecast of whether or where a film grows, even where the methods agree. A rule that we built on such steps called 22 of 50 published cases of selective deposition rightly (44%), where always saying “no selectivity” gets 25. What follows comes from the same states as the rates above. The precursor's uptake is how often an empty site gains it for at least a second. Where the bound molecule stays that long, every collision is assumed to count, less any that a calculated saddle before that state turns back. Otherwise it's the collisions times the chance of its likeliest reaction that leaves its central atom there. It has a range where a product can fall back or carry that atom off, or where the whole molecule, if it ignored its neighbours, would fill most sites but leaves within a second, as the further step that uses that state up takes a second or no time. Where r²SCAN+rVV10 has a by-product leave within that second, its calculated exit is the further step, and gives no range. By our own criterion the inhibitor stays where a lone molecule takes the layer's form within 100 s at 100 Pa, and then can't return to the gas within a second. A form that loses an H to a metal, or an acidic one to a bare metallic nitride's N or a metal's adsorbed O (whose hop to the metal is assumed), stays instead unless it's over 0.2 eV uphill in free energy, with that H adsorbed or gone as H₂ at 0.1 Pa, and always where we lack the H's energy. The layer is then taken to be complete, unless heat removes one of its molecules, or takes one over the top of a scission on a metal (other than a β hydrogen's), within a second, which may only thin it, and the precursor then has no rate. Nor has it where a form that wouldn't last crosses such a top, or loses one of two fragments other than H, sooner than it returns to the gas. Otherwise, where no form stays the surface is taken to be clean, though a few molecules may still break there, and where only another form does, whose layer wasn't calculated, the precursor has no rate. A layer is full by our own cut-off on what a further molecule gains, and a missing molecule's site is as it was before the inhibitor came. Further bonds, cross-links and reactions of a molecule's leftover ligands are left out, and only a few sorts of loss were searched. A form that has given off a by-product is assumed not to return, though on a hydroxylated oxide it might, by taking a neighbouring OH's proton.", "the_inhibitor's_fate": {"Ru(0001)": {"note": "These leave out a possible way of decomposing, which wasn't searched.", "r²SCAN+rVV10": ["thins or decomposes", "thins or decomposes", "thins or decomposes"], "rev-vdW-DF2": ["thins or decomposes", "thins or decomposes", "thins or decomposes"], "optB88-vdW": ["thins or decomposes", "thins or decomposes", "thins or decomposes"]}, "SiOCH": {"note": "These leave out its decomposition, which has no calculated rate.", "r²SCAN+rVV10": ["stays", "stays", "stays"], "rev-vdW-DF2": ["stays", "stays", "stays"], "optB88-vdW": ["stays", "stays", "stays"], "HSE06-D3(BJ)": ["stays", "stays", "stays"], "ωB97M-V": ["stays", "stays", "stays"]}}, "log10_of_the_precursor's_uptake_on_Ru(0001)_over_that_on_SiOCH": {"without the inhibitor": {"r²SCAN+rVV10": [11.0, 10.3, "8.9 to 11.4"], "rev-vdW-DF2": [11.2, "9.9 to 11.8", "9.0 to 12.7"], "optB88-vdW": [8.2, "7.5 to 8.8", "7.0 to 10.2"], "spread": [3.0, 3.0, 2.5]}}, "at_250_C": {"the inhibitor": "By r²SCAN+rVV10, on Ru(0001) the inhibitor thins or decomposes, and on SiOCH it stays. On Ru(0001) heat breaks up a better-held molecule of the layer in very roughly 10^-11 s (C₅H₁₄NSi* → CH₂* + C₄H₁₂NSi*, -0.7 eV), though its fragments may rejoin. What that leaves can differ from the calculated gap. On Ru(0001) H₂ removes a better-held molecule of the layer in about 10^-3 s (C₅H₁₄NSi* + H₂ → SiMe₃(NMe₂) + H*, +0.6 eV), which may only thin it, as it's crowded. What that leaves can differ from the calculated gap. On SiOCH one more molecule would still lower the free energy, by about 0.4 eV, so a real layer may be denser, and may block better. On SiOCH the layer that we call full hides only 20% of the face, not counting any groups of the face's own. On SiOCH no rate is given for the layer's loss by heat.", "without the inhibitor": "By r²SCAN+rVV10, on Ru(0001) the precursor binds by 4.2 eV and stays, and is assumed to be taken up at every collision, which is an upper limit, as any barrier on its way in is left out. On Ru(0001) its bound state already has a bond far longer than in the gas, and so is partly reacted. On SiOCH the precursor is taken up by reacting (O–H* + Ru(tmm)(CO)₃ → O–Ru(CO)₃(tmm·H)*), at about 10^-6 s⁻¹. On SiOCH that reaction may have an easier way than the one that is given, so the rate may be too low. Its calculated uptake is at least tenfold faster on Ru(0001) by all 3 methods."}}, "run_times": {"about": "Measured hours of all the calculations that this pair draws on, most of which other records share. A card is a GPU.", "programs": ["dft", "dft", "PET-MAD-S 1.6.0", "simple-dftd3 1.7"], "r²SCAN+rVV10": {"core_hours": 1647.74}, "rev-vdW-DF2": {"core_hours": 159.18}, "optB88-vdW": {"core_hours": 172.3}, "HSE06-D3(BJ)": {"core_hours": 2.13, "card_hours": 0.15}, "ωB97M-V": {"core_hours": 5.09, "card_hours": 0.31}, "searches, and other runs": {"core_hours": 581.33, "card_hours": 0.18}}}